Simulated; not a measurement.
{"formula": "SrMnGe", "space_group": "P4/nmm", "property": "lattice thermal conductivity", "of": {"temperature_K": 600}, "method": {"name": "the phonons' Boltzmann equation with three-phonon, four-phonon and isotope scattering but none by electrons or spins, and wave-like tunnelling between branches, on forces from r²SCAN+rVV10", "program": "The DFT code, phono3py 4.13 and FourPhonon 1.3, with our own scripts for the force constants", "known_error": "In our test of r²SCAN near 300 K on 44 crystals that are bonded in three dimensions, it lay typically 13% above single crystals' measured values and 50% above polycrystals', and one in ten was off by a factor of 2. None of those was a metal or a magnet, or held hydrogen."}, "notes": ["The crystal is taken as perfectly ordered, and any mixing of its elements on one kind of site, as in a solid solution, would usually lower the conductivity, and greatly if their masses differ widely.", "The conductivity is a mean over directions, for the perfect lattice as it is at 0 K, whether or not that survives to this temperature.", "The force constants were fitted to the forces in 54 randomly displaced supercells, without the long-range forces of Born charges, which need a gap.", "The forces are those of the antiferromagnetic state that was calculated, at 0 K. Heat that the spins carry is left out, and so is their scattering of phonons. That scattering would lower the lattice's part, above all where the spins are disordered.", "The strongest bonds set the cubic forces' share, which says little of a loosely held atom.", "The carriers' medians are weighted by the heat that each mode carries, and that of the free path needn't be the product of the other two. These medians follow whichever modes still carry the heat, so more scattering can raise them.", "Branches are counted from the lowest at each wavevector.", "The phonons' mesh has 2,025 wavevectors, and a listed mode's share of the heat is that of all its equivalent wavevectors together. The modes nearest Γ also stand for the longer waves that the mesh misses, so their shares, and those of the lowest frequencies, depend on the mesh.", "Tunnelling between branches is in the conductivity, and is left out of the shares of the heat and of the medians.", "The heat capacity and the diffusivity too are the vibrations' alone.", "The supercells' electrons are smeared by 0.2 eV, which weakens any anomaly that comes from the Fermi surface.", "Wavevectors q are in the reciprocal axes of the conventional cell.", "The remaining notes are on the crystal's structure and ground state.", "A crystal with this formula and space group has been made, but this one began from another, predicted structure, and needn't have the same arrangement of atoms.", "r²SCAN+rVV10 can choose the wrong magnetic order, or give one to a crystal that really has none."], "caution": "The crystal's structure or ground state is in some doubt; see the notes after the results.", "structure": {"origin_choice": 2, "cell": {"a": 4.378, "c": 7.426}, "sites": [["Sr", "2c", 0.25, 0.25, 0.3306], ["Mn", "2a", 0.75, 0.25, 0], ["Ge", "2c", 0.25, 0.25, 0.7976]], "relaxed_in": "r²SCAN+rVV10", "starting_structure": "a guess, made by putting other elements into a structure that a learned potential had relaxed, and scaling its cell"}, "values": {"conductivity_W_per_m_K": 3.1, "conductivity_by_axis_W_per_m_K": {"a": 3.6, "b": 3.6, "c": 2.0}, "isotopically_pure_conductivity_W_per_m_K": 3.1, "conductivity_in_100_nm_grains_W_per_m_K": 2.5, "conductivity_by_axis_within_one_100_nm_grain_W_per_m_K": {"a": 3.0, "b": 3.0, "c": 1.6}, "frequency_below_which_heat_is_carried_in_100_nm_grains_cm-1": {"50%": 82, "90%": 136}, "percent_of_heat_by_the_lowest_three_branches_in_100_nm_grains": 55, "lattice_thermal_diffusivity_mm2_per_s": 1.8, "isochoric_heat_capacity_MJ_per_m3_K": 1.73, "heat_carriers": {"median_free_path_nm": 11, "median_speed_km_per_s": 2.2, "median_lifetime_ps": 4.7, "percent_of_heat_capacity_that_carries_half_the_heat": 3.5}, "frequency_below_which_heat_is_carried_cm-1": {"50%": 71, "90%": 133}, "percent_of_heat_by_frequency_cm-1": {"0 to 20": 9, "20 to 40": 17, "40 to 60": 17, "60 to 80": 13, "80 to 100": 11, "100 to 120": 16, "120 to 140": 12, "140 to 160": 4, "over 160": 2}, "percent_of_heat_by_branch": {"1": 21, "2": 19, "3": 21, "4": 4, "5": 7, "6": 7, "7 to 18": 20}, "modes_that_carry_the_most_heat": [{"branch": 3, "at": "q = (1/15, 0, 0)", "equivalent_wavevectors": 4, "frequency_cm-1": 24, "speed_km_per_s": 4.7, "lifetime_ps": 36, "percent_of_heat": 2.8}, {"branch": 3, "at": "q = (1/15, 0, 1/9)", "equivalent_wavevectors": 8, "frequency_cm-1": 32, "speed_km_per_s": 4.4, "lifetime_ps": 20, "percent_of_heat": 2.3}, {"branch": 1, "at": "q = (1/15, 0, 0)", "equivalent_wavevectors": 4, "frequency_cm-1": 14, "speed_km_per_s": 2.8, "lifetime_ps": 69, "percent_of_heat": 1.9}, {"branch": 2, "at": "q = (1/15, 0, 0)", "equivalent_wavevectors": 4, "frequency_cm-1": 15, "speed_km_per_s": 2.9, "lifetime_ps": 39, "percent_of_heat": 1.2}, {"branch": 3, "at": "q = (2/15, 1/15, 1/9)", "equivalent_wavevectors": 16, "frequency_cm-1": 55, "speed_km_per_s": 4.0, "lifetime_ps": 8.0, "percent_of_heat": 1.2}, {"branch": 2, "at": "q = (1/15, 0, 1/9)", "equivalent_wavevectors": 8, "frequency_cm-1": 20, "speed_km_per_s": 2.8, "lifetime_ps": 25, "percent_of_heat": 1.2}, {"branch": 3, "at": "q = (1/15, 1/15, 1/9)", "equivalent_wavevectors": 8, "frequency_cm-1": 39, "speed_km_per_s": 4.2, "lifetime_ps": 11, "percent_of_heat": 1.1}, {"branch": 2, "at": "q = (1/15, 1/15, 1/9)", "equivalent_wavevectors": 8, "frequency_cm-1": 26, "speed_km_per_s": 3.0, "lifetime_ps": 19, "percent_of_heat": 0.9}], "heat_capacity_weighted_anharmonic_linewidth_percent_of_frequency": 1.8, "cubic_forces_at_classical_thermal_displacements_percent_of_harmonic": 26, "four_phonon_percent_of_heat_carrying_phonons_scattering": 14, "tunnelling_percent_of_conductivity": 4}, "ground_state": {"method": "r²SCAN+rVV10", "program": "dft", "energy_above_hull_meV_per_atom": 0, "magnetic_order": "antiferromagnetic"}, "notes_on_the_results": {"notes": ["In r²SCAN+rVV10 the crystal has no gap, or one of under 0.1 eV. Heat that electrons carry, which is most of a good metal's, is left out, and so is their scattering of phonons. In our test, InAs, InSb and black phosphorus, whose calculated gaps are under 0.1 eV, came within 13% of their measured conductivities. Cu, TiC and θ-TaN came within 15% of the lattice's part in published calculations that have that scattering, but W was 4 times as high. Al was about 2 to 3.5 times as high as published even without it. TiN, HfN, TaC and NbC, which were checked for their high values, were 4 to 9 times as high as published lattice parts.", "The conductivity would be 19% higher without four-phonon scattering, and 1% lower in the relaxation-time approximation.", "Our own correction for the longest sound waves, which phono3py's mesh samples poorly, gives 7% of the conductivity.", "The grains' walls are taken to scatter every phonon. The conductivity in grains includes 0.13 W/(m K) of tunnelling, which was calculated again with the walls' scattering added to the modes' widths. The values by axis within one grain include tunnelling.", "Tunnelling isn't calculated again for the mean values without four-phonon scattering and with one isotope of each element, but is held at 0.12 W/(m K).", "By the fitted force constants, the lowest optical mode at Γ is 101 cm⁻¹, moving the atoms mostly perpendicular to c, with 59% of its kinetic energy on Sr and 36% on Ge; and the lowest mode of the waves that double the cell, at Z, is 45 cm⁻¹, moving the atoms mostly perpendicular to c, with 39% of its kinetic energy on Ge, 32% on Mn and 29% on Sr. A mode can be low because its atoms are heavy, so these shares needn't show which atom is held most loosely.", "A separate calculation of its harmonic spectrum, by frozen waves, found no imaginary mode at its own wavevectors.", "The remaining notes are on the crystal's structure and ground state.", "The crystal's relaxation moved far from the starting structure.", "The crystal's strongest bonds, judged by their lengths, formed layers before its relaxation, and now form a three-dimensional network.", "Calculated moments can open a gap as narrow as this crystal's in one that is really a metal, as r²SCAN's do in TaSe₂, though a real gap may also be wider."]}, "run_times": {"this_property": ["Drawing of randomly displaced supercells: 1 s on 4 vCPUs (Intel Xeon).", "r²SCAN+rVV10 single point, 58 runs (spin-polarised): from 44 s (36 atoms, 24 k-points) to 5.1 min (60 atoms, 48 k-points) on 16 vCPUs (AMD EPYC), summing to 96 min.", "phono3py and FourPhonon, phonon Boltzmann transport with three-phonon scattering and randomly sampled four-phonon processes, after a fit of force constants to given forces (6 atoms, 2,025 three-phonon q-points): 5.7 min on 16 vCPUs (Intel Xeon).", "Together these used 27 vCPU-hours."]}}